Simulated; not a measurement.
{"property": "XPS core-level shifts at a defect", "host": "silicon", "formula": "Si", "space_group": "Fd-3m", "defect": "Au on a site of Si next to Sn on a site of Si", "symbol": "Au_Si–Sn_Si(-1)", "charge": -1, "series": ["Core-level shifts of Au in silicon", "Core-level shifts of Sn in silicon", "Core-level shifts of the host's atoms around a guest on a site of Si next to Sn on a site of Si in silicon"], "method": "Every value is calculated by DFT, and not measured, in the plane-wave PAW program VASP 6.6.1. The cell has 216 sites, on a lattice from r²SCAN in our DFT code, with one mean-value k-point, a cutoff of 320 eV and the PAW files Au, Si_GW and Sn_d. The start is the lowest state of this charge in an earlier search of many sites, shapes and spins, in r²SCAN and HSE06. Its relaxation is in the meta-GGA r²SCAN, as a closed shell. That state's bonds, charges and core levels are used to choose at most three atoms, within 5.5 Å of the defect. On that structure, r²SCAN, the screened hybrid HSE06 and the GGA PBEsol give each one's binding energy as the difference of two total energies (ΔSCF), without and with a whole core hole. Its electron leaves the cell, the valence electrons relax, and the atoms and the other core electrons are held. The hole has no spin, and there is no spin–orbit coupling. Such an energy holds a constant of the PAW file, so only its shift is given, from a reference in the same supercell. Our own code aligns each cell with the perfect one by its far atoms' core levels, and takes out the potential of a charged defect's images, as Kumagai and Oba's point charges (Phys. Rev. B 89, 195205) in the crystal's calculated static permittivity. The warm-ups start from neutral atoms' density, which in a charged cell draws a harmless warning from VASP's mixer (BRMIX).", "definitions": "A positive shift is to a higher binding energy. It's that between two peaks of one sample, with one Fermi level, in the limit of few defects. A defect that moves the Fermi level also moves all the peaks together, which isn't counted. A charged defect's own potential is counted, with no screening by free carriers or by a nearby defect of the other sign. The initial-state part is from the Kohn–Sham core level in the ground state, and the screening part is the rest, which is negative where the electrons screen the hole better than at the reference. The final state is the one that an SCF with a closed shell reached, and there are no satellites, widths or intensities. Few atoms lie beside a dilute defect, so a shift doesn't show that its peak could be seen. A small v is a vacancy.", "lab_check": "This method missed its lab check, whose mark was a mean miss of 25%. On 36 shifts of a host's atom with one or two known bonds changed, r²SCAN's mean miss was 0.63 eV, or 56% of the measured shifts' mean size (59% in HSE06 and 52% in PBEsol). Of the 34 that were measured at 0.3 eV or more, it gave 33 the right sign and 1 almost no shift, but it gave the smaller shift of Si–H in silicon the wrong sign. All are lines of O, C, Si, Ge or As, so no metal's line was checked, and none was measured at a lone defect in a bulk crystal. They are of the same bond at a surface, at an interface or in a film, where its strain, screening and charge differ. Our shift was too large in 13 of the 14 where our defect was charged (mostly O–H), and too small in 15 of the 22 where it was neutral. On 6 shifts between two forms of a guest, mostly in heavily doped or implanted samples, r²SCAN's mean miss was 2.55 eV (89%), with every sign right. Most of that miss is from two shifts in SiO₂ between forms of opposite charge, which it made about 2.5 times too large.", "known_error": "In our tests in r²SCAN, a cell about twice as large moved 35 shifts at 16 charged defects by a mean 0.02 eV (1.5% of their mean size) and at most 0.08, and 12 shifts at 6 neutral ones by a mean 0.04 eV (6%) and at most 0.15, at a deep defect in silicon. A cutoff of 600 eV with harder PAW files for the light elements moved 20 shifts by a mean 0.01 eV (0.7%). Like atoms' core levels in the perfect cells differ by up to 0.04 eV, and mostly by under 0.01, so a shift of under 0.1 eV means little. Searching 61 defects again, with three times the random moves, found a lower state at 7 of their 183 stable charges (4%).", "notes": ["Of the reference Au_Si(-1): In the search for starts, another spin was too close to this closed shell to tell which is lower.", "With one k-point, atoms that should be alike beside a deep defect in silicon can differ in their places and shifts, and the most shifted of them is the one given. ", "Au's PAW file holds its 5s and 5p shells frozen. It wasn't tested, but in our tests on gas molecules such files made W's and Pt's 4f shifts 31 and 4% larger than all-electron ΔSCF's in PySCF.", "In our tests on a few gas molecules, the frozen core of this PAW file for Si made Si 2p shifts about 10% larger than all-electron ΔSCF's in PySCF with bonds to F or Cl, and about 20% with bonds to O."], "lines": [{"line": "Au 4f", "atom": "Au1", "which": "the defect's own Au", "neighbours_in_r²SCAN": "3 Si at 2.36 Å and 1 Sn at 2.64 Å", "against": "the line of Au_Si(-1) in the same crystal", "note": "With the hole the far atoms feel only part of the charge that they do of a hole in the perfect crystal (70% in r²SCAN and 58% in PBEsol). So some charge may have fallen towards that hole, or another final state may lie close by, and this shift is less sure. With the hole in the reference the far atoms feel only part of the charge that they do of a hole in the perfect crystal (66% in r²SCAN and 55% in PBEsol). So some charge may have fallen towards that hole, or another final state may lie close by, and this shift is less sure.", "shift_eV": {"r²SCAN": -0.17, "HSE06": -0.2, "PBEsol": -0.15}, "agreement_between_methods": "The three methods agree on the sign. They span 0.05 eV, or 29% of their mean size.", "parts_in_r²SCAN_eV": {"initial_state": -0.22, "screening": 0.05}, "alignment_and_images_included_in_r²SCAN_eV": 0.04, "reference_sites_in_r²SCAN": [{"neighbours": "4 Si at 2.38 to 2.39 Å"}]}, {"line": "Sn 3d", "atom": "Sn2", "which": "the defect's own Sn", "neighbours_in_r²SCAN": "3 Si at 2.53 to 2.56 Å and 1 Au at 2.64 Å", "against": "the line of Sn_Si(0) in the same crystal", "note": "With the hole the lowest empty level lies only 0.08 eV in r²SCAN and 0.04 eV in PBEsol above the highest filled one, at this k-point, and the far atoms feel only part of the charge that they do of a hole in the perfect crystal (74% in PBEsol). So some charge may have fallen towards that hole, or another final state may lie close by, and this shift is less sure.", "shift_eV": {"r²SCAN": -0.07, "HSE06": 0.02, "PBEsol": -0.1}, "agreement_between_methods": "The three methods agree that it's within 0.1 eV of zero. They span 0.12 eV.", "parts_in_r²SCAN_eV": {"initial_state": 0.12, "screening": -0.19}, "alignment_and_images_included_in_r²SCAN_eV": -0.2, "reference_sites_in_r²SCAN": [{"neighbours": "4 Si at 2.53 Å"}]}, {"line": "Si 2p", "atom": "Si3", "which": "the Si whose bonds the defect changes most, or one of several such, which is on or near a site of its own, 2.4 Å from the nearest part of the defect", "neighbours_in_r²SCAN": "3 Si at 2.33 to 2.34 Å and 1 Au at 2.36 Å", "against": "the line of Si in the perfect crystal", "shift_eV": {"r²SCAN": -0.94, "HSE06": -0.98, "PBEsol": -0.85}, "agreement_between_methods": "The three methods agree on the sign. They span 0.13 eV, or 14% of their mean size.", "parts_in_r²SCAN_eV": {"initial_state": -0.88, "screening": -0.06}, "alignment_and_images_included_in_r²SCAN_eV": -0.17, "reference_sites_in_r²SCAN": [{"neighbours": "4 Si at 2.36 Å"}]}], "structure_in_r²SCAN": {"shape": "One Au lies 0.37 Å from a 4-fold site of Si, with 3 Si at 2.36 Å and 1 Sn at 2.64 Å. One Sn lies on a 4-fold site of Si, with 3 Si at 2.53 to 2.56 Å and 1 Au at 2.64 Å. Those two atoms are 2.64 Å apart.", "largest_force_eV_per_Å": 0.03, "triplet_above_the_closed_shell_at_this_structure_and_k_point_eV": 0.32, "nearest_and_most_shifted_atoms": {"columns": "atom, x, y and z (Å from the defect's middle), and initial-state shift (eV; Au 4f, Si 2p and Sn 3d) from its own site in the perfect crystal, or for one of the defect's own atoms from its reference", "rows": ["Au1 -0.778 0.721 0.783 -0.22", "Sn2 0.778 -0.721 -0.783 +0.12", "Si3 -1.977 -0.926 1.978 -0.88", "Si4 0.948 1.846 1.939 -0.69", "Si5 -1.932 1.840 -0.948 -0.67", "Si6 2.268 0.682 -2.266 -0.30", "Si7 -0.706 -2.242 -2.210 -0.22", "Si8 2.207 -2.238 0.706 -0.21", "Si9 -3.243 3.181 0.519 -0.21", "Si10 -0.515 3.186 3.252 -0.22", "Si11 -3.305 0.464 3.308 -0.38", "Si12 0.798 1.939 -3.580 -0.25", "Si13 3.580 1.939 -0.795 -0.25", "Si14 -0.599 -2.231 3.326 -0.43", "Si15 -3.324 -2.232 0.600 -0.43", "Si16 3.541 -0.826 -3.539 -0.11", "Si17 2.207 3.261 0.587 -0.42", "Si18 2.227 0.530 3.350 -0.42", "Si19 -3.348 0.527 -2.226 -0.42"]}, "references": {"Au_Si(-1)": "One Au lies on a 4-fold site of Si, with 4 Si at 2.38 to 2.39 Å.", "Sn_Si(0)": "One Sn lies on a 4-fold site of Si, with 4 Si at 2.53 Å."}, "primitive_cell_Å": ["0.0000 2.7221 -2.7221", "-2.7221 -2.7221 0.0000", "0.0000 2.7221 2.7221"], "supercell_matrix": [[-3, -6, -3], [-3, 0, 3], [-3, 0, -3]], "nearest_image_Å": 16.3}, "run_times": ["r²SCAN relaxation in VASP, with core levels and a triplet's single point, 3 runs (216 atoms): 833 to 1,035 s each on 16 vCPUs (AMD EPYC).", "r²SCAN relaxation of the perfect cell in VASP, with core levels and Bader charges (216 atoms): 466 s on 16 vCPUs (AMD EPYC).", "r²SCAN single point in VASP, and its Bader charges in critic2 (216 atoms): 447 s on 16 vCPUs (Intel Xeon).", "r²SCAN single points without a core hole and with each, in VASP, from a semilocal warm-up, 4 runs (216 atoms): 488 to 1,424 s each on 16 vCPUs (AMD EPYC, Intel Xeon).", "HSE06 single point without a core hole, in VASP, from a semilocal warm-up, 4 runs (216 atoms): 920 to 1,424 s each on 16 vCPUs (AMD EPYC).", "HSE06 single point with a core hole, in VASP, from a semilocal warm-up, 6 runs (216 atoms): 870 to 1,391 s each on 16 vCPUs (AMD EPYC).", "PBEsol single points without a core hole and with each, in VASP, from a semilocal warm-up, 4 runs (216 atoms): 297 to 779 s each on 16 vCPUs (AMD EPYC, Intel Xeon).", "PBEsol single point without a core hole, in VASP, from a semilocal warm-up (216 atoms): 156 s on 16 vCPUs (AMD EPYC)."]}